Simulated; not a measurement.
{"formula": "Sr2ZnMoO6", "space_group": "C2/m", "property": "orbital make-up of the electronic states", "method": {"name": "r²SCAN, with Löwdin's projections of the states", "program": "our DFT code", "known_error": "In our tests on 61 crystals, our DFT code and VASP agreed within 0.05 eV on a centre and 1 point on a share nine times in ten, but another choice of orbitals often changes a share by 10 to 60% of itself, and typically moves a centre by 0.1 eV, or by 0.3 for an early metal's d and 0.7 for a metal's p."}, "notes": ["Our DFT code projects the states on free atoms' orbitals, made orthogonal by Löwdin's method, and our own script averages over energy, so counts and shares are approximate.", "A shell's centre is the mean energy of the middle 80% of its filled states, over all its element's atoms, and its marks are the means around their 10% and 90% points. Its count includes its share of the bonds, so a formally empty shell has one too.", "What a shell has below the lowest energy that is counted, as in the 2s bands of N, O and F, is left out, so its count can be short.", "In our tests against measurement (in arXiv:1505.05245 and arXiv:2007.11150), r²SCAN put the d states of Zn and Cd 1.6 to 3.2 eV too high.", "Energies are from the valence-band top, and states are counted down to −12 eV, or −17 for Zn 3d. A shell may have gaps between its marks, so its centre is a mean and needn't be a level. Weight in a distant band can pull a mark far out, and the centre too.", "The shares of the highest filled and the lowest empty state are means over any states that are degenerate with them. Those within 0.3 eV can differ, since a flatter band nearby can outweigh that state.", "The rest of the states lies in shells that aren't named, such as most elements' outer s, or in no orbital, as between the atoms. Most metals' empty p shells aren't projected on, so their neighbours' counts and shares take in part of that weight.", "The empty d shell of Sr is projected on for the shares, and not for the counts.", "The d shell of Sr is wide enough to take in part of the neighbours' states, so its weight in the filled states can be too high.", "The remaining notes are on the crystal's structure and ground state.", "The gap in r²SCAN is typically 20 to 30% too narrow, by our tests."], "structure": {"cell": {"a": 9.682, "b": 5.588, "c": 5.64, "beta": 125.5}, "sites": [["Sr", "4i", 0.2504, 0, 0.747], ["Zn", "2a", 0, 0, 0], ["Mo", "2d", 0, 0.5, 0.5], ["O", "4i", 0.2608, 0, 0.204], ["O", "8j", 0.0299, 0.2591, 0.2917]], "relaxed_in": "r²SCAN", "starting_structure": "a calculated one from the Alexandria database"}, "values": {"filled_shells": {"Zn 3d": {"electrons_per_atom": 9.9, "centre_eV": -4.16, "lower_mark_eV": -5.3, "upper_mark_eV": -1.7}, "Mo 4d": {"electrons_per_atom": 3.4, "centre_eV": -4.41, "lower_mark_eV": -5.7, "upper_mark_eV": -3.0}, "O 2p": {"electrons_per_atom": 5.1, "centre_eV": -2.27, "lower_mark_eV": -5.0, "upper_mark_eV": -0.5}}, "shares_within_0.3_eV_of_the_valence_band_top_percent": {"O 2p": 82, "Zn 3d": 15, "Sr 4d": 1, "the rest": 3}, "shares_within_0.3_eV_of_the_conduction_band_bottom_percent": {"Mo 4d": 61, "O 2p": 27, "Sr 4d": 6, "the rest": 6}, "shares_of_the_highest_filled_state_percent": {"O 2p": 81, "Zn 3d": 17, "the rest": 2}, "shares_of_the_lowest_empty_state_percent": {"Mo 4d": 65, "O 2p": 19, "Sr 4d": 9, "Zn 3d": 1, "the rest": 5}}, "ground_state": {"method": "r²SCAN", "program": "our DFT code", "energy_above_hull_meV_per_atom": 3, "magnetic_order": "none"}, "run_times": {"this_property": ["Our DFT code, r²SCAN single point with density of states, 2 runs (10 atoms, 6×6×6 k-mesh, 12×12×12 k-mesh for the density of states): 22 to 23 s each on 16 vCPUs (Intel Xeon).", "Of these, the runs added for the analysis of the shells (methods run: r²SCAN) used 6.1 vCPU-minutes.", "Of these, the runs added for the analysis of the band edges (methods run: r²SCAN) used 5.9 vCPU-minutes.", "A calculation may also rest on runs that weren't added for it."]}}